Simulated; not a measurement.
{"formula": "YAg(SeO4)2", "space_group": "R-3", "property": "orbital make-up of the electronic states", "method": {"name": "r²SCAN, with Löwdin's projections of the states", "program": "our DFT code", "known_error": "In our tests on 61 crystals, our DFT code and VASP agreed within 0.05 eV on a centre and 1 point on a share nine times in ten, but another choice of orbitals often changes a share by 10 to 60% of itself, and typically moves a centre by 0.1 eV, or by 0.3 for an early metal's d and 0.7 for a metal's p."}, "notes": ["Our DFT code projects the states on free atoms' orbitals, made orthogonal by Löwdin's method, and our own script averages over energy, so counts and shares are approximate.", "A shell's centre is the mean energy of the middle 80% of its filled states, over all its element's atoms, and its marks are the means around their 10% and 90% points. Its count includes its share of the bonds, so a formally empty shell has one too.", "What a shell has below the lowest energy that is counted, as in the 2s bands of N, O and F, is left out, so its count can be short.", "Energies are from the valence-band top, and states are counted down to −12 eV. A shell may have gaps between its marks, so its centre is a mean and needn't be a level. Weight in a distant band can pull a mark far out, and the centre too.", "The shares of the highest filled and the lowest empty state are means over any states that are degenerate with them. Those within 0.3 eV can differ, since a flatter band nearby can outweigh that state.", "The d shell of Y is wide enough to take in part of the neighbours' states, so its weight in the filled states can be too high.", "These states are calculated without spin–orbit coupling, which would split Se 4p.", "The remaining notes are on the crystal's structure and ground state.", "r²SCAN puts Cu's and Ag's filled d levels too high, so such a compound's gap is typically 0.8 to 1.5 eV too narrow, and can close."], "caution": "Some of these results are doubtful; see the notes after them.", "structure": {"cell": {"a": 5.141, "c": 21.967}, "sites": [["Ag", "3a", 0, 0, 0], ["Y", "3b", 0, 0, 0.5], ["Se", "6c", 0, 0, 0.2552], ["O", "6c", 0, 0, 0.3287], ["O", "18f", -0.0066, 0.2972, 0.228]], "relaxed_in": "r²SCAN", "starting_structure": "a calculated one from the Alexandria database"}, "values": {"filled_shells": {"Ag 4d": {"electrons_per_atom": 10.0, "centre_eV": -0.61, "lower_mark_eV": -1.6, "upper_mark_eV": -0.1}, "Y 4d": {"electrons_per_atom": 1.1, "centre_eV": -3.56, "lower_mark_eV": -7.4, "upper_mark_eV": -1.1}, "Se 4p": {"electrons_per_atom": 1.4, "centre_eV": -5.59, "lower_mark_eV": -6.1, "upper_mark_eV": -3.9}, "O 2p": {"electrons_per_atom": 4.9, "centre_eV": -2.47, "lower_mark_eV": -6.0, "upper_mark_eV": -0.6}}, "shares_within_0.3_eV_of_the_valence_band_top_percent": {"Ag 4d": 55, "O 2p": 44, "the rest": 1}, "shares_within_0.3_eV_of_the_conduction_band_bottom_percent": {"O 2p": 15, "the rest": 85}, "shares_of_the_highest_filled_state_percent": {"O 2p": 55, "Ag 4d": 43, "Se 4p": 1, "the rest": 1}, "shares_of_the_lowest_empty_state_percent": {"O 2p": 12, "the rest": 87}}, "ground_state": {"method": "r²SCAN", "program": "our DFT code", "energy_above_hull_meV_per_atom": 50, "magnetic_order": "none"}, "notes_on_the_results": {"notes": ["The rest of the states lies in shells that aren't named, such as most elements' outer s, or in no orbital, as between the atoms. At the conduction-band bottom it is so large that the named shells are a poor description. Most metals' empty p shells aren't projected on, so their neighbours' counts and shares take in part of that weight."]}, "run_times": {"this_property": ["Our DFT code, r²SCAN single point with density of states (12 atoms, 6×6×6 k-mesh, 13×13×13 k-mesh for the density of states): 24 s on 16 vCPUs (AMD EPYC)."]}}